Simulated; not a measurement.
{"formula": "Mg2Rh5GaB2", "space_group": "P4/mbm", "property": "Bader charges", "method": {"name": "r²SCAN, with Bader's analysis of the density", "program": "our DFT code", "known_error": "In our tests on over 100 crystals, our DFT code's and VASP's mean charges of an element differed by 0.01 e in the median, and by about 0.3 e at most, in perchlorates, where our DFT code's match a calculation with all the electrons."}, "notes": ["Sites are numbered by element in the order of the structure's list, and are given only where an element's atoms differ by 0.05 e or more.", "A Bader charge is not an oxidation state: in a salt it's usually smaller, and in an alloy it also counts how the atoms share the space.", "Our own script averages the atoms' charges, and gives any maximum of the density on a bond between two like atoms of a non-metal or metalloid to those atoms.", "Electrons between the atoms, as in an electride, count as an atom's unless the density has a maximum there."], "values": {"mean_charges_e": {"Mg": 1.63, "Rh": -0.74, "Ga": 0.46, "B": -0.02}, "charges_of_unlike_sites_e": {"Rh1": -0.69, "Rh2": -0.75}, "mean_basin_volumes_Å3": {"Mg": 5.3, "Rh": 18.0, "Ga": 11.6, "B": 7.3}}, "structure": {"cell": {"a": 9.333, "c": 2.91}, "sites": [["Mg", "4g", 0.1758, 0.6758, 0], ["Rh", "2c", 0, 0.5, 0.5], ["Rh", "8j", 0.0711, 0.2152, 0.5], ["Ga", "2a", 0, 0, 0], ["B", "4g", 0.3736, 0.8736, 0]], "relaxed_in": "r²SCAN", "starting_structure": "a calculated one from the Materials Cloud three-dimensional crystals database, as copied in the data set Massive Atomic Diversity"}, "ground_state": {"method": "r²SCAN", "program": "our DFT code", "energy_above_hull_meV_per_atom": 0, "magnetic_order": "none"}, "run_times": {"this_property": ["Our DFT code, r²SCAN single point with Bader charges (20 atoms, 352 k-points): 21 s on 16 vCPUs (AMD EPYC)."]}}